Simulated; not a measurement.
{"formula": "Sr2MgRh4Sn3", "space_group": "P-4m2", "property": "relaxed structure and formation energy", "method": {"name": "r²SCAN", "program": "dft", "known_error": "On alloys and other crystals with few anions or none in our tests, it missed measured formation enthalpies by 0.05 eV per atom and volumes by 1.5% on average. Its competing phases and elements may have used any of our builds. Put on one zero, their energies agreed within 0.13 meV per atom in nine of ten, but about one magnetic run in fifty ended in another state."}, "notes": ["A learned potential took the relaxation's first steps, and DFT finished it. No distortion of lower symmetry was looked for, except any that an order of spins or orbitals brings, so the crystal may be unstable against one.", "The values with spin–orbit coupling rest on a further run, with no atom moved. All the others leave it out.", "The hull is built from a list of measured and predicted phases of these elements, in the same method. Most of those were relaxed by a learned potential and then loosely by DFT, which in a few left the potential's cell as it was.", "In our tests the cohesive energies of 22 transition metals missed by 0.4 eV per atom on average, and a compound carries its elements' errors in proportion.", "The states at the Fermi level are averaged over about 0.1 eV.", "A label such as Rh1 counts that element's sites, in the structure's order.", "The formation energy is relative to fcc Sr (ferromagnetic in r²SCAN, unlike the real metal; the moments lower that metal by about 8 meV per Sr atom), hcp Mg, fcc Rh and grey Sn.", "Our list of phases has no other structure of this formula, so none was compared.", "r²SCAN puts grey tin, the reference for Sn, about 0.1 eV per atom too far below white tin, the metal (against the real difference in Mehl et al., arXiv:2010.07168). So a metal's formation energy can be about 0.1 eV too high for each Sn atom, as our fit to measured intermetallics also finds, with a wide scatter. That changes its energy above the hull only where elemental Sn is a competing phase."], "values": {"formation_energy_eV_per_atom": -0.657, "energy_above_hull_meV_per_atom": 34, "cohesive_energy_eV_per_atom": 4.34, "band_gap_eV": 0.0, "states_at_fermi_level_per_eV_per_atom": 0.43, "unenhanced_sommerfeld_coefficient_mJ_per_K2_per_mol_of_atoms": 1.0, "density_g_per_cm3": 7.37, "volume_Å3_per_atom": 21.79, "magnetic_order": "none", "formation_energy_with_spin_orbit_eV_per_atom": -0.654, "band_gap_with_spin_orbit_eV": 0.0, "states_at_fermi_level_with_spin_orbit_per_eV_per_atom": 0.43, "dimensions_of_bonding": 3, "is_polar": false, "nearest_neighbours_Å": {"Rh–Sn": 2.62, "Mg–Rh": 2.66, "Sr–Sn": 3.42}, "neighbours": {"Sr": "6 Sn (4 at 3.42 and 2 at 3.57 Å), 8 Rh (4 at 3.42 and 4 at 3.50 Å) and 2 Mg at 3.57 Å [1 more Sn at 4.08 Å]", "Mg": "4 Rh at 2.66 Å, 4 Sn at 3.15 Å and 4 Sr at 3.57 Å [distorted cuboctahedron]", "Rh1 and Rh2": "4 Sn at 2.62 Å, 4 Rh at 3.15 Å and 4 Sr at 3.50 Å", "Rh3": "3 Sn (1 at 2.65 and 2 at 2.66 Å), 2 Mg at 2.66 Å and 4 Sr at 3.42 Å", "Sn1": "4 Rh at 2.66 Å, 4 Mg at 3.15 Å and 4 Sr at 3.57 Å [distorted cuboctahedron]", "Sn2": "5 Rh (4 at 2.62 and 1 at 2.65 Å) and 4 Sr at 3.42 Å [1 more Sr at 4.08 Å]"}, "lowest_mixture_of_other_formulas": [{"formula": "Sr3Rh4Sn4", "space_group": "I-43m", "share_of_atoms": 0.642, "formation_energy_eV_per_atom": -0.705, "structure_is_by_analogy": true}, {"formula": "Mg2Rh3Sn", "space_group": "P-3m1", "share_of_atoms": 0.3, "formation_energy_eV_per_atom": -0.664, "structure_is_from": "OQMD"}, {"formula": "Sr3Rh2Sn2", "space_group": "Pbcm", "share_of_atoms": 0.058, "formation_energy_eV_per_atom": -0.683, "structure_is_from": "Alexandria"}], "energy_above_that_mixture_meV_per_atom": 34}, "structure": {"cell": {"a": 4.456, "c": 10.977}, "sites": [["Sr", "2g", 0, 0.5, 0.2539], ["Mg", "1a", 0, 0, 0], ["Rh", "1c", 0.5, 0.5, 0.5], ["Rh", "1d", 0, 0, 0.5], ["Rh", "2g", 0, 0.5, 0.8672], ["Sn", "1b", 0.5, 0.5, 0], ["Sn", "2g", 0, 0.5, 0.6259]], "relaxed_in": "r²SCAN", "before_relaxation": {"source": "a calculated one from the Alexandria database", "space_group": "P-4m2", "cell": {"a": 4.489, "c": 11.047}, "sites": [["Sr", "2g", 0, 0.5, 0.2539], ["Mg", "1a", 0, 0, 0], ["Rh", "1c", 0.5, 0.5, 0.5], ["Rh", "1d", 0, 0, 0.5], ["Rh", "2g", 0, 0.5, 0.8674], ["Sn", "1b", 0.5, 0.5, 0], ["Sn", "2g", 0, 0.5, 0.6266]]}}, "notes_on_the_results": {"notes": ["No lower state came from starting with parallel or opposed spins."]}, "run_times": {"relaxation_and_ground_state": ["The learned potential PET-MAD, first guess at the structure, which DFT may not use (10 atoms): 10 s on 4 vCPUs (AMD EPYC).", "r²SCAN single point, 10 runs: from 15 s (10 atoms, 50 k-points, spin-polarised) to 63 s (20 atoms, 72 k-points, spin-polarised, light settings) on 4 vCPUs (AMD EPYC), summing to 5.1 min.", "r²SCAN single point (20 atoms, 72 k-points, spin-polarised, light settings): 28 s on 16 vCPUs (AMD EPYC).", "r²SCAN relaxation (10 atoms, 196 k-points, 5 steps): 14 s on 16 vCPUs (AMD EPYC).", "r²SCAN single point with band energies (10 atoms, 196 k-points, bands at 121 k-points): 18 s on 16 vCPUs (AMD EPYC).", "r²SCAN single point with density of states (10 atoms, 147 k-points, 1,176-point k-mesh for the density of states): 13 s on 16 vCPUs (AMD EPYC).", "r²SCAN+SOC single point with density of states (10 atoms, 147 k-points, 1,176-point k-mesh for the density of states): 52 s on 16 vCPUs (AMD EPYC).", "Together these used 54 vCPU-minutes."]}}